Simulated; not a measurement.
{"formula": "La3Rh4Ga2Si2", "space_group": "Immm", "property": "surface energy and work function", "of": {"face": "(1 0 0)", "termination": "La3Rh4Ga2Si2, with La3Rh4Ga2Si2 at 2.09 Å beneath it as cut"}, "method": {"name": "r²SCAN on a slab", "program": "dft", "known_error": "In our r²SCAN tests on four faces of Fe and Ni, work functions were 0.25 to 1.0 eV too low, and Fe's mean surface energy matched measurement; other magnets' are untested."}, "notes": ["The slab was started in the crystal's magnetic order, and no other was tried at the face.", "The surface stress is rough: in our test on one face of a metal, it went from 0.8 to 1.9 N/m with the mesh and the thickness.", "The slab is bare and stoichiometric. A learned potential (PET-OMat) chose its cut and starting positions, from which r²SCAN relaxed it. A reconstruction may have been missed, and no other thickness was tried."], "caution": "The crystal's structure or ground state is in some doubt; see the notes after the results.", "structure": {"cell": {"a": 4.172, "b": 4.135, "c": 25.681}, "sites": [["La", "2a", 0, 0, 0], ["La", "4j", 0.5, 0, 0.3543], ["Rh", "4i", 0, 0, 0.2497], ["Rh", "4j", 0.5, 0, 0.1081], ["Ga", "4i", 0, 0, 0.4493], ["Si", "4j", 0.5, 0, 0.2025]], "relaxed_in": "r²SCAN", "starting_structure": "a calculated one, made by putting other elements into a structure from the Materials Project or the Crystallography Open Database and relaxing it with the learned potential PET-OMat", "slab": {"atoms": 55, "thickness_A": 10.4, "surface_cell": {"a": 4.14, "b": 25.68, "gamma": 90.0}}}, "values": {"surface_energy_J_per_m2": 1.38, "work_function_eV": 3.6, "tensile_surface_stress_averaged_over_directions_N_per_m": 1.3, "outer_atoms_move_out_from_slab_middle_A": {"La": -0.1, "Rh": {"least": -0.27, "greatest": 0.05}, "Ga": 0.23, "Si": -0.03}}, "ground_state": {"method": "r²SCAN", "program": "dft", "energy_above_hull_meV_per_atom": 5, "magnetic_order": "ferromagnetic", "kind_of_order_is_decided_in_this_method": false}, "notes_on_the_results": {"notes": ["The cut breaks 15.1 La–Rh (3.09 to 3.47 Å), 11.3 La–Ga (3.21 Å), 7.5 La–Si (3.28 Å), 3.8 Rh–Rh (2.94 Å) and 3.8 Rh–Si (2.41 Å) bonds per nm², for the two new faces together.", "The remaining notes are on the crystal's structure and ground state.", "The magnetic order is undecided, since no order with opposed spins was tried. DFT often gives a metal weak moments that the real one lacks, so this one's may not be real."]}, "run_times": {"this_property": ["The learned potential PET-OMat, first guess at the structure, which DFT may not use (11 atoms): 14 s on 4 vCPUs (AMD EPYC).", "The learned potential PET-OMat, screening and relaxations of candidate slabs, 3 runs (at most 96 atoms): from 31 s (1 face) to 4.4 min (15 faces) on 16 vCPUs, summing to 5.6 min.", "r²SCAN relaxation in a fixed cell, 5 runs (spin-polarised, cell with vacuum): from 45 s (11 atoms, 81 k-points, 5 steps) to 6.7 min (55 atoms, 18 k-points, 9 steps) on 16 vCPUs (Intel Xeon), summing to 18 min.", "r²SCAN single point, 10 runs: from 73 s (55 atoms, 39 k-points, cell with vacuum) to 12 min (55 atoms, 42 k-points, spin-polarised, cell with vacuum) on 16 vCPUs (Intel Xeon), summing to 56 min.", "Together these used 21 vCPU-hours.", "These runs were for 3 cuts of its faces together."]}}